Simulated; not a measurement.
{"series": "Si between the atoms in Ge, at each charge, as a scatterer of heat", "what_changes": "the charge", "about": "These values are gathered from the members' own records, and the series may have further members that aren't given here. A pair of members is compared in the methods that have both. The methods disagree on it if two put it in opposite orders, each by more than any stated margin, and it's otherwise too close to tell if one is within that margin. Signs are counted likewise. A percentage is null where the mean size is within the margin. Agreement between methods doesn't show that they're right.", "quantities": [{"quantity": "the thermal resistivity that 1e20 defects per cm³ add at 300 K, in m K/kW"}, {"quantity": "the fall in the conductivity, as a mean over directions, at 300 K with 1e20 defects per cm³, in per cent"}]}